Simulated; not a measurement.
{"formula": "Ba2CrNbS6", "space_group": "C2/m", "property": "refractive index and optical absorption", "method": {"name": "r²SCAN by independent particles, moved to HSE06's gap, without excitons, local fields, phonons or spin–orbit coupling", "program": "dft", "known_error": "We have no test on magnets, and in our tests on 54 other crystals with direct gaps over 1.2 eV, it missed the refractive index measured below the gap by 3% on average."}, "notes": ["In a magnet one shift for all transitions is crude, and those within an ion's own shell, which colour many such crystals, are missing.", "HSE06 can open a false gap in a magnetic chalcogenide, pnictide or intermetallic compound of V, Cr, Fe, Co or Ni that is really a metal, or make a real gap far too wide: in one of our tests three times the measured one.", "The onsets share the error of HSE06's gap. In our tests on 44 magnetic insulators of 3d metals, HSE06 missed the measured gap, mostly an edge of absorption, by 0.7 eV on average, and was usually too wide.", "The remaining notes are on the crystal's structure and ground state.", "r²SCAN can choose the wrong magnetic order, or give one to a crystal that really has none."], "caution": "The crystal's structure or ground state is in some doubt; see the notes after the results.", "structure": {"cell": {"a": 11.84, "b": 6.819, "c": 12.382, "beta": 112.58}, "sites": [["Ba", "4i", 0.1276, 0, 0.3667], ["Ba", "4i", 0.2868, 0, 0.8772], ["Cr", "4i", 0.4266, 0, 0.2432], ["Nb", "2a", 0, 0, 0], ["Nb", "2d", 0, 0.5, 0.5], ["S", "4i", 0.222, 0, 0.1001], ["S", "4i", 0.3671, 0, 0.6106], ["S", "8j", 0.0147, 0.2516, 0.8652], ["S", "8j", 0.1226, 0.257, 0.6425]], "relaxed_in": "r²SCAN", "starting_structure": "a calculated one from the Alexandria database"}, "values": {"refractive_index_at_long_wavelengths": 3.16, "electronic_permittivity": 9.98, "refractive_index_at_589_nm": 4.18, "refractive_index_at_589_nm_by_polarisation": {"at 14° from a": 3.96, "along b": 4.03, "at 37° from c": 4.52}, "birefringence_at_long_wavelengths": 0.177, "birefringence_at_589_nm": 0.567, "abbe_number": null, "onset_of_direct_absorption_at_1_per_μm_eV": 1.41, "onset_above_band_gap_eV": 0.12, "onset_of_direct_absorption_at_10_per_μm_eV": 1.8, "direct_absorption_at_589_nm_per_μm": 32, "efficiency_of_an_ideal_solar_cell_0.5_μm_thick_by_direct_absorption_percent": 29.6}, "ground_state": {"method": "r²SCAN", "program": "dft", "energy_above_hull_meV_per_atom": 24, "magnetic_order": "antiferromagnetic"}, "notes_on_the_results": {"notes": ["Every transition is moved up by 0.45 eV, which makes the least direct gap 1.29 eV, as in HSE06. That is also its band gap.", "The transition across r²SCAN's least direct gap is forbidden or nearly so: its Kane energy 2|p|²/m is under 0.01 eV. The first transition at that point whose mean Kane energy is 1 eV or more lies 0.71 eV higher.", "Some polarisation reaches 1 per μm at 1.37 eV, and at 1.62 eV all of them do, a spread of 0.25 eV. The first polarisation lies along b and the last at 3° from a, 90° apart.", "Up to 8 eV, the mean ε₂, smoothed, has peaks of 13 at 2.3 eV and 7.0 at 6.4 eV.", "Light of 589 nm lies above the direct gap, so the index there is the real part of a complex one, which we haven't tested and which can change fast with the wavelength. The mean index doesn't rise from 656 nm to 486, where it is 4.24 and 3.22, so it has no Abbe number.", "Sunlight (AM1.5G) offers 36.1 mA/cm² above the band gap of 1.29 eV, of which a film 500 nm thick on a mirror, with no reflection at its front, absorbs 32.5. With only the radiative loss of a perfect absorber with that gap, a film's efficiency would be 29.6%.", "The remaining notes are on the crystal's structure and ground state.", "The crystal's relaxation began in space group R-3m with 20 atoms in the primitive cell, and didn't keep that symmetry.", "Without a U, the gap in r²SCAN of a compound with moments on an open d shell can be several times too narrow."]}, "run_times": {"this_property": ["HSE06 single point with band energies (40 atoms, 9 k-points, bands at 5 k-points, spin-polarised): 87 s on 32 vCPUs (AMD EPYC).", "PBEsol+U single point (40 atoms, 6 k-points, spin-polarised): 33 s on 4 vCPUs (AMD EPYC).", "HSE06 single point (40 atoms, 9 k-points, spin-polarised): 6.3 min on 32 vCPUs (AMD EPYC).", "r²SCAN single point with independent-particle optics, 2 runs (40 atoms, 48 k-points, spin-polarised): 99 s (1 k-point for the optics, 138 empty bands) and 2.0 h (250 empty bands) on 16 vCPUs (AMD EPYC).", "Together these used 36 vCPU-hours."]}}